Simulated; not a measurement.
{"material": "amorphous SiO₂/largely crystalline HfO₂ with an oxide layer of 50% Na and 50% Tc, at 10.9×10¹⁴ cations/cm²", "family": "thinner and thicker dipole layers between amorphous silica and largely crystalline hafnia", "design": {"dopant": "Na", "codopant": "Tc", "share": 50, "cations": 12}, "added_cations_1e14_per_cm2": {"Na": 5.44, "Tc": 5.44}, "method": "Learned potentials made this structure. NEP89 quenched the two films, and PET-MAD relaxed them, and then, with every mass set to 25 u, melted the middle of the stack at 5000 K, held it at 3200 K for 4.5 ps, cooled it to 1400 K in 9 ps and then to 100 K, and relaxed it. r²SCAN at 500 eV (PAW, Γ point, dipole correction) then relaxed it for up to 12 steps, towards 0.12 eV/Å. Atoms tagged 0 stayed where the potentials put them, and those tagged 2 moved as one body. The undoped stacks' and crystalline oxides' values were calculated beforehand in the DFT code, with the same PAW files. A threshold shift is the vacuum step of a blank, which is the same stack with a layer of HfO₂, less this stack's. In trials with Tc alone, at eight cations a cell, no chain of bonds joined the silica to the hafnia in 8 of 11 cells. The shift of such a cell is that of two separate faces with the oxide between them, and not of a bonded gate stack. The blank's layer has as many cations as this one. What HSE06 adds to the blank is taken from a blank with eight. No cell was tested for whether bonds still join the silica to the hafnia.", "check_against_measurements": "At this dose the method failed its check. With La, Al and Y, mean shifts from the blank were 0.37 V off, where predicting no shift gives 0.29, though the three came out in the measured order. From the stack with no layer, which wasn't the check's zero, they were 0.20 V off. The measured values were interpolated or scaled from other doses, and the other elements and quantities are unchecked at this one. No measured shift was compared for Na. No measured shift was compared for Tc.", "limits": "There is no silicon channel, gate metal or fixed charge, and the layer was put at the interface by hand. The potentials have no explicit long-range electrostatics. PET-MAD's energies favour large dipoles more than r²SCAN's do, so it probably exaggerates differences between layers. The slab's free faces can set its gap. The melt's height is fixed by an assumed volume for each oxide, which the added thickness mostly repeats.", "note": "This is one small glass. Its step scatters from glass to glass by 0.6 to 1.2 V, depending on the layer, so only the mean of many is a prediction. A state's shares are as the DFT code divides it among the atoms, and another division would give other shares.", "zero_of_the_shifts": "The blank only adds HfO₂ to HfO₂, which should shift nothing, yet its vacuum step lies 0.41 ± 0.05 V from that of the stack with no layer, for an unknown cause. So the zero of these shifts is unsure by about that much, and those from the blank were mostly more negative than the measured ones.", "r2SCAN": {"vacuum_step_hafnia_less_silica_eV": -0.24, "slab_gap_eV": 1.927, "highest_filled_state_shares": {"O": 0.93, "Si": 0.0, "Hf": 0.03, "Na": 0.02, "Tc": 0.02}, "lowest_empty_state_shares": {"O": 0.5, "Si": 0.0, "Hf": 0.02, "Na": 0.01, "Tc": 0.48}, "threshold_shift_V": -1.638, "largest_force_left_eV_per_angstrom": 0.486, "dopants": {"Na": {"effective_coordination_number": 4.78, "oxygen_bond_angstrom": 2.373, "share_of_its_oxygens_on_Si": 0.04, "share_of_its_oxygens_on_Hf": 0.39}, "Tc": {"effective_coordination_number": 4.06, "oxygen_bond_angstrom": 1.733, "share_of_its_oxygens_on_Si": 0.0, "share_of_its_oxygens_on_Hf": 0.32}}, "Si_O_Si_bridges": 48, "oxygens_on_one_Si": 0, "O_O_bonds": 0}, "structure_from_the_learned_potentials": {"cell_angstrom": [10.5, 10.5, 32.0], "elements": "O O O O O O Si O O O O Si O Si O O O O O O Si Si O O O Si O O Si Si O O Si O O O Si Si O O O Si O Si O Si O O O O O Si Si Si O O Si Si O Si O Si O Si O O O Si O O O Si O O O Hf O O O Hf Hf Hf O O O Hf Hf O O O O O O O O O O O Hf O O Hf O Hf O Hf O O Hf Hf O O Hf O O Hf Hf Hf O O O O O Hf Hf Hf O O O O O O Hf O O O Hf Hf O O Hf Hf O O O O Na O Tc O Tc O Na O O O Na Na O Tc O Tc O O O O O O O Tc O Na O Tc O O O O Na O", "tags": "100011010110110101000100011010111101001101001011100110001101101100100010121122221211212212122221111112212112212121122112222121111212211211122212111111111111111111111111111111111111", "positions_angstrom": [[0.086, 5.524, 12.448], [0.661, 9.747, 8.106], [6.392, 0.08, 5.841], [7.056, 6.276, 7.731], [9.272, 1.09, 11.716], [6.579, 4.398, 9.567], [3.548, 4.322, 8.353], [1.238, 0.272, 12.497], [1.014, 5.761, 5.483], [1.836, 9.169, 10.512], [6.104, 7.999, 12.679], [2.032, 4.522, 5.782], [4.103, 6.782, 11.622], [6.56, 9.362, 9.877], [0.21, 8.219, 5.988], [8.609, 2.104, 9.393], [8.786, 9.761, 6.831], [3.639, 5.362, 9.566], [6.623, 9.384, 8.255], [3.448, 2.837, 9.0], [7.683, 5.137, 8.662], [4.657, 8.273, 11.851], [4.848, 4.446, 7.384], [6.923, 8.059, 5.906], [3.56, 4.6, 5.13], [10.326, 6.043, 9.44], [4.994, 4.247, 11.622], [0.083, 6.417, 7.894], [1.564, 10.257, 9.354], [8.781, 2.547, 7.855], [7.416, 8.078, 10.438], [2.496, 4.704, 11.885], [1.876, 9.305, 12.133], [3.451, 9.096, 12.59], [0.452, 0.403, 5.728], [0.623, 2.894, 11.94], [10.4, 6.648, 6.284], [6.131, 1.59, 6.408], [0.651, 4.742, 9.99], [8.834, 7.509, 12.556], [1.228, 3.154, 5.333], [0.942, 4.432, 11.581], [7.602, 1.926, 6.968], [0.953, 1.858, 6.294], [0.078, 7.246, 10.492], [5.069, 4.354, 5.777], [8.756, 5.744, 9.684], [5.072, 9.068, 10.492], [7.262, 2.846, 11.557], [2.431, 1.623, 6.904], [10.278, 2.245, 7.348], [0.383, 1.333, 11.582], [8.021, 1.574, 10.799], [3.51, 1.493, 8.096], [5.62, 2.829, 5.457], [5.017, 1.381, 7.562], [7.389, 7.273, 11.861], [6.544, 4.273, 11.18], [8.871, 6.285, 5.798], [3.808, 5.267, 11.174], [0.822, 1.034, 10.041], [7.275, 6.494, 6.139], [7.13, 5.653, 11.845], [10.358, 7.109, 12.109], [2.263, 4.556, 7.394], [8.531, 4.134, 7.724], [7.061, 0.292, 10.506], [10.399, 9.663, 6.66], [6.222, 5.468, 5.384], [3.064, 0.186, 8.905], [0.937, 8.13, 12.766], [7.186, 9.444, 6.72], [9.116, 1.398, 21.192], [4.015, 10.222, 26.858], [4.046, 9.142, 23.089], [9.148, 7.807, 22.716], [9.251, 2.575, 24.856], [7.511, 7.782, 26.812], [7.517, 10.225, 26.86], [5.762, 3.823, 26.44], [5.806, 2.852, 22.656], [7.514, 1.164, 25.335], [0.59, 2.546, 19.603], [7.497, 1.433, 23.229], [4.013, 2.529, 26.807], [0.566, 0.418, 21.085], [4.017, 6.409, 25.334], [9.264, 0.045, 25.046], [5.613, 9.441, 21.197], [4.012, 4.972, 26.866], [8.741, 7.076, 20.859], [2.257, 2.569, 24.855], [0.518, 4.969, 26.87], [9.259, 7.823, 24.854], [5.766, 0.046, 25.043], [0.226, 10.275, 19.278], [7.861, 9.66, 19.741], [5.728, 6.731, 21.167], [2.304, 2.76, 22.706], [7.487, 6.603, 23.172], [2.427, 1.477, 21.145], [5.767, 9.074, 26.432], [5.76, 2.572, 24.852], [4.055, 5.418, 21.444], [7.512, 4.974, 26.87], [9.211, 2.663, 22.747], [7.642, 3.91, 22.506], [0.507, 2.527, 26.81], [9.261, 3.824, 26.444], [5.777, 8.032, 22.727], [5.766, 5.293, 25.05], [4.013, 1.379, 23.201], [7.514, 6.412, 25.34], [4.036, 6.61, 23.189], [5.644, 4.17, 21.053], [2.268, 9.071, 26.433], [0.518, 6.406, 25.337], [7.389, 0.101, 21.437], [8.34, 6.695, 15.69], [2.273, 7.818, 24.848], [7.507, 2.531, 26.813], [4.021, 7.78, 26.806], [9.266, 5.297, 25.058], [2.327, 7.931, 22.744], [4.014, 1.16, 25.332], [9.519, 8.604, 19.486], [0.5, 7.02, 23.18], [2.645, 7.136, 17.347], [0.53, 1.37, 23.159], [0.523, 7.777, 26.804], [7.539, 9.166, 22.851], [2.266, 5.291, 25.047], [9.265, 9.076, 26.438], [5.788, 1.414, 21.256], [7.852, 1.226, 17.456], [0.516, 10.218, 26.863], [7.381, 5.459, 21.033], [3.966, 0.079, 21.656], [3.987, 3.907, 22.918], [2.262, 0.043, 25.044], [0.513, 1.159, 25.337], [2.264, 3.823, 26.44], [7.911, 10.276, 15.082], [5.767, 7.822, 24.848], [2.873, 2.587, 14.365], [0.986, 7.752, 19.345], [1.366, 1.229, 17.763], [2.575, 6.865, 21.125], [7.882, 6.056, 17.219], [2.578, 3.123, 17.09], [0.614, 4.106, 20.308], [1.803, 4.988, 15.154], [5.941, 8.448, 19.139], [7.778, 4.364, 16.783], [3.063, 0.126, 16.685], [3.58, 8.724, 19.293], [6.627, 8.259, 15.113], [5.026, 4.986, 17.808], [9.09, 9.164, 17.364], [4.696, 0.418, 17.061], [10.236, 0.916, 16.101], [2.654, 7.302, 19.024], [4.817, 0.907, 18.696], [3.764, 5.87, 19.321], [5.602, 9.466, 16.834], [5.32, 1.646, 16.037], [4.553, 4.508, 15.608], [0.995, 5.221, 19.107], [2.068, 9.592, 21.646], [8.777, 0.143, 16.507], [2.355, 4.148, 21.014], [7.28, 2.869, 18.938], [9.4, 4.39, 20.604], [2.941, 3.801, 15.538], [6.342, 6.854, 17.337], [9.915, 9.274, 21.545], [7.224, 5.169, 19.128], [0.458, 3.763, 22.346], [6.456, 3.343, 15.114], [9.13, 6.752, 18.234]]}, "structure_after_r2SCAN": {"cell_angstrom": [10.5, 10.5, 32.0], "elements": "O O O O O O Si O O O O Si O Si O O O O O O Si Si O O O Si O O Si Si O O Si O O O Si Si O O O Si O Si O Si O O O O O Si Si Si O O Si Si O Si O Si O Si O O O Si O O O Si O O O Hf O O O Hf Hf Hf O O O Hf Hf O O O O O O O O O O O Hf O O Hf O Hf O Hf O O Hf Hf O O Hf O O Hf Hf Hf O O O O O Hf Hf Hf O O O O O O Hf O O O Hf Hf O O Hf Hf O O O O Na O Tc O Tc O Na O O O Na Na O Tc O Tc O O O O O O O Tc O Na O Tc O O O O Na O", "tags": "100011010110110101000100011010111101001101001011100110001101101100100010121122221211212212122221111112212112212121122112222121111212211211122212111111111111111111111111111111111111", "positions_angstrom": [[0.07, 5.537, 12.419], [0.661, 9.747, 8.106], [6.392, 0.08, 5.841], [7.056, 6.276, 7.731], [9.258, 1.092, 11.708], [6.574, 4.408, 9.563], [3.548, 4.322, 8.353], [1.214, 0.272, 12.487], [1.014, 5.761, 5.483], [1.83, 9.172, 10.512], [6.064, 7.994, 12.64], [2.032, 4.522, 5.782], [4.053, 6.808, 11.58], [6.555, 9.373, 9.876], [0.21, 8.219, 5.988], [8.615, 2.103, 9.389], [8.786, 9.761, 6.831], [3.648, 5.38, 9.542], [6.623, 9.384, 8.255], [3.448, 2.837, 9.0], [7.683, 5.137, 8.662], [4.632, 8.287, 11.813], [4.848, 4.446, 7.384], [6.923, 8.059, 5.906], [3.56, 4.6, 5.13], [10.322, 6.044, 9.441], [4.99, 4.279, 11.611], [0.083, 6.417, 7.894], [1.562, 10.262, 9.358], [8.781, 2.547, 7.855], [7.412, 8.099, 10.437], [2.489, 4.695, 11.832], [1.868, 9.313, 12.135], [3.448, 9.115, 12.578], [0.452, 0.403, 5.728], [0.601, 2.898, 11.937], [10.4, 6.648, 6.284], [6.131, 1.59, 6.408], [0.633, 4.735, 9.98], [8.837, 7.541, 12.526], [1.228, 3.154, 5.333], [0.928, 4.435, 11.576], [7.602, 1.926, 6.968], [0.953, 1.858, 6.294], [0.078, 7.258, 10.475], [5.069, 4.354, 5.777], [8.751, 5.756, 9.676], [5.056, 9.087, 10.462], [7.26, 2.86, 11.536], [2.431, 1.623, 6.904], [10.278, 2.245, 7.348], [0.37, 1.338, 11.578], [8.012, 1.583, 10.793], [3.51, 1.493, 8.096], [5.62, 2.829, 5.457], [5.017, 1.381, 7.562], [7.382, 7.294, 11.865], [6.544, 4.294, 11.182], [8.871, 6.285, 5.798], [3.799, 5.284, 11.153], [0.816, 1.039, 10.036], [7.275, 6.494, 6.139], [7.135, 5.676, 11.823], [10.352, 7.121, 12.094], [2.263, 4.556, 7.394], [8.531, 4.134, 7.724], [7.048, 0.309, 10.489], [10.399, 9.663, 6.66], [6.222, 5.468, 5.384], [3.064, 0.186, 8.905], [0.94, 8.128, 12.757], [7.186, 9.444, 6.72], [8.706, 1.23, 20.628], [3.61, 10.042, 26.327], [3.642, 8.957, 22.518], [8.746, 7.622, 22.186], [8.847, 2.396, 24.326], [7.107, 7.602, 26.282], [7.113, 10.045, 26.33], [5.358, 3.643, 25.91], [5.4, 2.66, 22.13], [7.109, 0.985, 24.805], [0.158, 2.396, 19.054], [7.111, 1.235, 22.696], [3.608, 2.349, 26.277], [0.175, 0.233, 20.557], [3.613, 6.229, 24.804], [8.86, -0.135, 24.516], [5.229, 9.233, 20.657], [3.607, 4.792, 26.335], [8.329, 6.898, 20.338], [1.853, 2.389, 24.324], [0.113, 4.789, 26.339], [8.855, 7.643, 24.324], [5.362, -0.134, 24.512], [-0.193, 10.125, 18.739], [7.473, 9.46, 19.206], [5.337, 6.524, 20.629], [1.925, 2.569, 22.205], [7.091, 6.413, 22.647], [1.983, 1.309, 20.655], [5.362, 8.894, 25.902], [5.356, 2.393, 24.322], [3.658, 5.227, 20.929], [7.108, 4.794, 26.339], [8.802, 2.445, 22.228], [7.254, 3.711, 21.996], [0.103, 2.347, 26.28], [8.857, 3.644, 25.914], [5.371, 7.846, 22.193], [5.361, 5.114, 24.52], [3.608, 1.204, 22.66], [7.11, 6.232, 24.81], [3.634, 6.434, 22.655], [5.243, 3.976, 20.53], [1.864, 8.891, 25.902], [0.114, 6.226, 24.807], [6.981, -0.094, 20.897], [7.827, 6.573, 15.194], [1.869, 7.638, 24.318], [7.102, 2.351, 26.282], [3.617, 7.6, 26.275], [8.861, 5.117, 24.527], [1.935, 7.743, 22.182], [3.61, 0.98, 24.802], [9.138, 8.431, 18.976], [0.101, 6.842, 22.647], [2.023, 6.583, 16.753], [0.098, 1.184, 22.631], [0.118, 7.597, 26.274], [7.139, 8.976, 22.315], [1.861, 5.111, 24.517], [8.861, 8.896, 25.907], [5.396, 1.224, 20.747], [7.724, 1.223, 16.764], [0.111, 10.038, 26.333], [7.001, 5.237, 20.539], [3.566, -0.096, 21.073], [3.595, 3.732, 22.412], [1.858, -0.137, 24.513], [0.109, 0.979, 24.807], [1.859, 3.643, 25.91], [7.432, 10.094, 14.537], [5.362, 7.642, 24.318], [3.146, 2.136, 14.07], [0.612, 7.597, 18.783], [0.904, 0.939, 17.21], [2.162, 6.644, 20.577], [7.532, 5.838, 16.724], [2.193, 2.749, 16.661], [0.249, 3.928, 19.827], [1.824, 4.512, 14.551], [5.587, 7.961, 18.77], [7.781, 4.16, 16.321], [2.694, -0.231, 16.274], [3.244, 8.229, 18.494], [6.061, 8.07, 15.048], [4.894, 4.244, 17.888], [8.654, 9.035, 16.813], [4.132, 0.058, 17.136], [9.976, 0.495, 15.328], [2.189, 6.886, 18.398], [3.764, 0.313, 18.812], [3.337, 5.503, 18.8], [5.252, 9.291, 16.844], [4.852, 1.482, 16.525], [4.449, 4.115, 15.568], [0.645, 5.069, 18.639], [1.68, 9.386, 21.053], [8.452, -0.043, 15.859], [1.981, 3.916, 20.5], [8.126, 2.8, 18.39], [9.029, 4.252, 20.076], [2.897, 3.38, 15.211], [5.911, 6.431, 16.921], [9.523, 9.097, 21.026], [6.969, 4.862, 18.644], [0.06, 3.567, 21.815], [6.303, 2.734, 15.247], [8.714, 6.646, 17.724]]}, "run_times": ["melt and quench of 2 cells with the learned potential PET-MAD, 64 runs (180 atoms): 3,535 to 6,091 s each on 4 vCPUs (AMD EPYC).", "r²SCAN relaxation, 128 runs (180 atoms): 208 to 1,401 s each on 16 vCPUs (AMD EPYC, Intel Xeon).", "HSE06 single point (180 atoms): 2,008 s on 16 vCPUs (AMD EPYC)."]}